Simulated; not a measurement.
{"formula": "Mo3Al", "space_group": "Pm-3n", "property": "phonon spectrum", "method": {"name": "harmonic phonons by finite displacements in r²SCAN", "program": "The DFT code for the forces and phonopy 4.13 for the interpolation, with our own scripts for the force constants and sums", "known_error": "In our tests on crystals that r²SCAN makes metals without moments, the entropy at 298 K was typically 2% from the measured one and at worst 13% too low (13 crystals), the highest optical frequency at Γ, without any longitudinal shift, typically 4% and at worst 14% (14), and the zone's boundary wasn't tested."}, "notes": ["The force constants are from frozen waves at 6 distinct wavevectors, on a superlattice that is at least 17 Å across.", "The electrons are smeared by 0.15 eV, which weakens any anomaly that comes from the Fermi surface.", "The sums over the modes are given whether or not the crystal survives to each temperature, and leave out anharmonicity, thermal expansion and the electrons' part.", "The k-points can move a metal's low modes far: in our tests a denser mesh raised one by half in one metal, and made a large imaginary one real in another.", "An instability that the Fermi surface causes between the calculated wavevectors could be missed, as could a weak one to a uniform strain.", "The Debye temperature is that of a Debye spectrum with the same mean frequency, and can lie far from the usual one, which rests on the sound waves.", "The dispersion's lines are in the reciprocal axes of the conventional cell, and run from Γ up to the wave that doubles the primitive cell. A point with * is interpolated, which is least sure for the lowest branches, and can make a real mode imaginary."], "structure": {"cell": {"a": 4.946}, "sites": [["Mo", "6c", 0.25, 0, 0.5], ["Al", "2a", 0, 0, 0]], "relaxed_in": "r²SCAN", "starting_structure": "a calculated one from the Materials Project"}, "values": {"has_imaginary_modes": false, "highest_frequency_cm-1": 359, "optical_frequencies_at_gamma_cm-1": [163, 163, 163, 171, 171, 171, 206, 206, 206, 215, 215, 215, 278, 285, 285, 340, 340, 340, 353, 353, 353], "frequencies_at_zone_boundary_cm-1": {"X": [109, 109, 120, 120, 176, 176, 181, 181, 183, 183, 211, 211, 213, 213, 235, 235, 272, 272, 350, 350, 351, 351, 355, 355], "M": [147, 147, 147, 159, 170, 170, 184, 187, 199, 199, 200, 200, 213, 219, 239, 243, 243, 254, 348, 353, 353, 355, 355, 355], "R": [178, 178, 178, 178, 186, 186, 186, 186, 186, 186, 216, 216, 233, 233, 233, 233, 233, 233, 354, 354, 354, 354, 354, 354]}, "dispersion_cm-1": {"(ζ, 0, 0)": {"ζ = 0": [0, 0, 0, 163, 163, 163, 171, 171, 171, 206, 206, 206, 215, 215, 215, 278, 285, 285, 340, 340, 340, 353, 353, 353], "ζ = 1/8*": [29, 29, 61, 161, 161, 169, 169, 172, 173, 207, 207, 207, 211, 211, 214, 276, 284, 285, 342, 342, 342, 353, 353, 353], "ζ = 1/4*": [59, 59, 115, 152, 152, 170, 170, 179, 191, 200, 200, 209, 209, 209, 213, 270, 279, 282, 345, 345, 346, 352, 352, 354], "ζ = 3/8*": [88, 88, 136, 136, 158, 173, 173, 184, 189, 189, 210, 210, 211, 212, 213, 256, 273, 276, 348, 348, 351, 352, 352, 355], "ζ = 1/2": [109, 109, 120, 120, 176, 176, 181, 181, 183, 183, 211, 211, 213, 213, 235, 235, 272, 272, 350, 350, 351, 351, 355, 355]}, "(ζ, ζ, 0)": {"ζ = 0": [0, 0, 0, 163, 163, 163, 171, 171, 171, 206, 206, 206, 215, 215, 215, 278, 285, 285, 340, 340, 340, 353, 353, 353], "ζ = 1/8*": [42, 52, 79, 162, 166, 168, 169, 170, 177, 205, 207, 207, 209, 209, 212, 275, 283, 285, 343, 343, 343, 351, 353, 354], "ζ = 1/4": [83, 101, 146, 158, 158, 170, 172, 184, 190, 194, 197, 203, 204, 206, 213, 268, 276, 279, 348, 348, 348, 350, 352, 356], "ζ = 3/8*": [120, 144, 150, 153, 170, 176, 182, 184, 187, 198, 200, 201, 212, 213, 214, 255, 262, 265, 348, 351, 353, 353, 353, 356], "ζ = 1/2": [147, 147, 147, 159, 170, 170, 184, 187, 199, 199, 200, 200, 213, 219, 239, 243, 243, 254, 348, 353, 353, 355, 355, 355]}, "(ζ, ζ, ζ)": {"ζ = 0": [0, 0, 0, 163, 163, 163, 171, 171, 171, 206, 206, 206, 215, 215, 215, 278, 285, 285, 340, 340, 340, 353, 353, 353], "ζ = 1/8*": [60, 60, 94, 166, 166, 166, 170, 175, 175, 204, 205, 205, 207, 207, 211, 274, 283, 283, 344, 344, 344, 351, 351, 356], "ζ = 1/4*": [114, 114, 163, 164, 164, 176, 179, 188, 188, 189, 193, 193, 201, 201, 210, 268, 276, 276, 348, 348, 348, 353, 353, 358], "ζ = 3/8*": [159, 159, 171, 171, 179, 183, 183, 189, 192, 193, 193, 206, 209, 209, 219, 256, 259, 259, 350, 350, 350, 357, 357, 357], "ζ = 1/2": [178, 178, 178, 178, 186, 186, 186, 186, 186, 186, 216, 216, 233, 233, 233, 233, 233, 233, 354, 354, 354, 354, 354, 354]}}, "density_of_states": {"bin_width_cm-1": 20, "percent_of_modes": [0, 0, 0, 1, 1, 2, 3, 6, 13, 18, 15, 2, 4, 8, 1, 0, 0, 25]}, "mean_frequency_cm-1": 232, "mean_frequency_by_element_cm-1": {"Mo": 200, "Al": 327}, "debye_temperature_of_the_mean_frequency_K": 445, "widest_gap_cm-1": 55, "branch_groups": [{"branches": 18, "range_cm-1": [0, 285], "kinetic_energy_percent": {"Mo": 95}}, {"branches": 6, "range_cm-1": [340, 359], "kinetic_energy_percent": {"Al": 85, "Mo": 15}}], "zero_point_energy_meV_per_atom": 43.1, "vibrational_free_energy_meV_per_atom": {"50 K": 43, "100 K": 41, "200 K": 30, "298 K": 8, "600 K": -98, "1000 K": -299}, "vibrational_entropy_J_per_K_mol_atoms": {"50 K": 0.9, "100 K": 5.7, "200 K": 16.6, "298 K": 25.1, "600 K": 41.5, "1000 K": 54.0}, "isochoric_heat_capacity_J_per_K_mol_atoms": {"50 K": 3.0, "100 K": 11.4, "200 K": 19.7, "298 K": 22.3, "600 K": 24.2, "1000 K": 24.7}, "isochoric_specific_heat_at_298_K_J_per_g_K": 0.283, "mean_on_site_force_constant_N_per_m": {"Mo": 244, "Al": 176}, "rms_displacement_along_one_axis_at_298_K_Å": {"Mo": 0.052, "Al": 0.064}, "rms_displacement_along_one_axis_at_0_K_Å": {"Mo": 0.031, "Al": 0.046}}, "ground_state": {"method": "r²SCAN", "program": "dft", "energy_above_hull_meV_per_atom": 0, "magnetic_order": "none"}, "notes_on_the_results": {"notes": ["The zone's boundary is listed only where a wave doubles the cell. The softest mode there has 88% of its kinetic energy on Mo and 12% on Al, and moves the atoms mostly across the wavevector."]}, "run_times": {"this_property": ["r²SCAN single point (8 atoms, 864 k-points): 4 s on 4 vCPUs (AMD EPYC).", "r²SCAN single point, 15 runs: from 28 s (16 atoms, 432 k-points) to 3.3 min (32 atoms, 216 k-points) on 16 vCPUs, summing to 22 min.", "phonopy, phonon spectrum and thermal properties from given force constants (8 atoms): 1 s on 4 vCPUs (AMD EPYC).", "phonopy, phonon density of states from given force constants (8 atoms): 1 s on 4 vCPUs (AMD EPYC).", "phonopy, phonon dispersion from given force constants (8 atoms): 1 s on 4 vCPUs (AMD EPYC).", "Together these used 5.7 vCPU-hours."]}}